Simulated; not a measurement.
{"series": "Core levels of the products of the adsorption of SiH2I2 on metals with adsorbed O", "what_changes": "the metal, with its usual cover of O", "about": "These values are gathered from the members' own records, and the series may have further members that aren't given here. A pair of members is compared in the methods that have both. The methods disagree on it if two put it in opposite orders, each by more than any stated margin, and it's otherwise too close to tell if one is within that margin. Signs are counted likewise. A percentage is null where the mean size is within the margin. Agreement between methods doesn't show that they're right.", "quantities": [{"quantity": "Si 2p3/2 binding energy from the Fermi level, in eV", "methods_and_checks": ["Plane-wave PAW DFT in VASP 6.6.1, as the difference of total energies with and without a core hole, corrected on a surface for the hole's periodic images. Each functional takes the same structure, which r²SCAN+rVV10 in our DFT code relaxed, mostly from a learned potential's proposal. Each element's binding energies are tied to one measured line, so the functionals' agreement on their size shows little, and it's their changes between members that test them. The runs have a frozen core, and on our test molecules r²SCAN's 2p shifts of Al, Si, P and S were on average 6 to 7% larger than all-electron PySCF's, by up to 0.6 eV, and some metals' were off by as large a share or more. A small shift whose initial- and final-state parts nearly cancel can be off by a larger one. A member with unlike atoms of an element gives the sort that its note names. Unless the quantity names an element, that atom can be of another element from one member to the next, as the one that binds comes first. Outside metals each face has its own zero, its vacuum level, so a change of binding energy between faces includes that of their potentials, and spectra wouldn't show it as it stands. Members can differ in their site and coverage, and their own records have the known errors."], "members": [{"member": "Mo(110), with half a layer of O in threefold hollows (2×1)", "note": "2p3/2 of Si in SiH2, bonded to 2 H, and to 2 O of the surface; its sort is unchecked against measurements", "r²SCAN": 101.89, "RPBE": 101.79, "PBEsol": 101.73}, {"member": "Ru(0001), with a quarter layer of O in hcp hollows (2×2)", "note": "2p3/2 of Si in HISi, bonded to H and I, and to O and Ru of the surface; its sort is unchecked against measurements", "r²SCAN": 100.03, "RPBE": 100.05, "PBEsol": 100.09}, {"member": "Ir(111), with a quarter layer of O in fcc hollows (2×2)", "note": "2p3/2 of Si in HISi, bonded to H and I, and to O and Ir of the surface; its sort is unchecked against measurements", "r²SCAN": 100.35, "RPBE": 100.37, "PBEsol": 100.39}], "agreement": {"margin": 0.1, "all methods": {"on_each_member's_sign": {"agree": 3, "disagree": 0}, "on_each_pair's_order": {"agree": 3, "disagree": 0}}, "RPBE against r²SCAN": {"on_each_member's_sign": {"agree": 3, "disagree": 0}, "on_each_pair's_order": {"agree": 3, "disagree": 0}, "mean_difference": -0.02, "mean_absolute_difference_as_percent_of_the_mean_size": 0.0, "mean_absolute_difference_in_changes_between_members_as_percent_of_their_mean_size": 6.5}, "PBEsol against r²SCAN": {"on_each_member's_sign": {"agree": 3, "disagree": 0}, "on_each_pair's_order": {"agree": 3, "disagree": 0}, "mean_difference": -0.02, "mean_absolute_difference_as_percent_of_the_mean_size": 0.1, "mean_absolute_difference_in_changes_between_members_as_percent_of_their_mean_size": 11.8}}}, {"quantity": "shift from free SiH2I2's Si bonded to 2 H and 2 I, in eV", "methods_and_checks": ["Plane-wave PAW DFT in VASP 6.6.1, as the difference of total energies with and without a core hole, corrected on a surface for the hole's periodic images. Each functional takes the same structure, which r²SCAN+rVV10 in our DFT code relaxed, mostly from a learned potential's proposal. Each element's binding energies are tied to one measured line, so the functionals' agreement on their size shows little, and it's their changes between members that test them. The runs have a frozen core, and on our test molecules r²SCAN's 2p shifts of Al, Si, P and S were on average 6 to 7% larger than all-electron PySCF's, by up to 0.6 eV, and some metals' were off by as large a share or more. A small shift whose initial- and final-state parts nearly cancel can be off by a larger one. A member with unlike atoms of an element gives the sort that its note names. Unless the quantity names an element, that atom can be of another element from one member to the next, as the one that binds comes first. Outside metals each face has its own zero, its vacuum level, so a change of binding energy between faces includes that of their potentials, and spectra wouldn't show it as it stands. Members can differ in their site and coverage, and their own records have the known errors."], "members": [{"member": "Mo(110), with half a layer of O in threefold hollows (2×1)", "note": "2p3/2 of Si in SiH2, bonded to 2 H, and to 2 O of the surface; counted from free SiH2I2's Si bonded to 2 H and 2 I; its sort is unchecked against measurements", "r²SCAN": -1.04, "RPBE": -1.15, "PBEsol": -1.08}, {"member": "Ru(0001), with a quarter layer of O in hcp hollows (2×2)", "note": "2p3/2 of Si in HISi, bonded to H and I, and to O and Ru of the surface; counted from free SiH2I2's Si bonded to 2 H and 2 I; its sort is unchecked against measurements", "r²SCAN": -2.79, "RPBE": -2.77, "PBEsol": -2.57}, {"member": "Ir(111), with a quarter layer of O in fcc hollows (2×2)", "note": "2p3/2 of Si in HISi, bonded to H and I, and to O and Ir of the surface; counted from free SiH2I2's Si bonded to 2 H and 2 I; its sort is unchecked against measurements", "r²SCAN": -1.97, "RPBE": -2.01, "PBEsol": -1.85}], "agreement": {"margin": 0.1, "all methods": {"on_each_member's_sign": {"agree": 3, "disagree": 0}, "on_each_pair's_order": {"agree": 3, "disagree": 0}}, "RPBE against r²SCAN": {"on_each_member's_sign": {"agree": 3, "disagree": 0}, "on_each_pair's_order": {"agree": 3, "disagree": 0}, "mean_difference": -0.0433, "mean_absolute_difference_as_percent_of_the_mean_size": 2.9, "mean_absolute_difference_in_changes_between_members_as_percent_of_their_mean_size": 7.4}, "PBEsol against r²SCAN": {"on_each_member's_sign": {"agree": 3, "disagree": 0}, "on_each_pair's_order": {"agree": 3, "disagree": 0}, "mean_difference": 0.1, "mean_absolute_difference_as_percent_of_the_mean_size": 6.6, "mean_absolute_difference_in_changes_between_members_as_percent_of_their_mean_size": 14.9}}}, {"quantity": "I 3d5/2 binding energy from the Fermi level, in eV", "methods_and_checks": ["Plane-wave PAW DFT in VASP 6.6.1, as the difference of total energies with and without a core hole, corrected on a surface for the hole's periodic images. Each functional takes the same structure, which r²SCAN+rVV10 in our DFT code relaxed, mostly from a learned potential's proposal. Each element's binding energies are tied to one measured line, so the functionals' agreement on their size shows little, and it's their changes between members that test them. The runs have a frozen core, and on our test molecules r²SCAN's 2p shifts of Al, Si, P and S were on average 6 to 7% larger than all-electron PySCF's, by up to 0.6 eV, and some metals' were off by as large a share or more. A small shift whose initial- and final-state parts nearly cancel can be off by a larger one. A member with unlike atoms of an element gives the sort that its note names. Unless the quantity names an element, that atom can be of another element from one member to the next, as the one that binds comes first. Outside metals each face has its own zero, its vacuum level, so a change of binding energy between faces includes that of their potentials, and spectra wouldn't show it as it stands. Members can differ in their site and coverage, and their own records have the known errors."], "members": [{"member": "Mo(110), with half a layer of O in threefold hollows (2×1)", "note": "3d5/2 of I, bonded to 3 Mo of the surface; its sort is unchecked against measurements", "r²SCAN": 619.57, "RPBE": 619.67, "PBEsol": 619.68}, {"member": "Ru(0001), with a quarter layer of O in hcp hollows (2×2)", "note": "3d5/2 of I, bonded to 3 Ru of the surface; its sort is unchecked against measurements", "r²SCAN": 619.67, "RPBE": 619.76, "PBEsol": 619.78}, {"member": "Ir(111), with a quarter layer of O in fcc hollows (2×2)", "note": "3d5/2 of I, bonded to 3 Ir of the surface; its sort is unchecked against measurements", "r²SCAN": 619.36, "RPBE": 619.47, "PBEsol": 619.49}], "agreement": {"margin": 0.1, "all methods": {"on_each_member's_sign": {"agree": 3, "disagree": 0}, "on_each_pair's_order": {"agree": 2, "disagree": 0, "too_close_to_tell": 1}}, "RPBE against r²SCAN": {"on_each_member's_sign": {"agree": 3, "disagree": 0}, "on_each_pair's_order": {"agree": 2, "disagree": 0, "too_close_to_tell": 1}, "mean_difference": 0.1, "mean_absolute_difference_as_percent_of_the_mean_size": 0.0, "mean_absolute_difference_in_changes_between_members_as_percent_of_their_mean_size": 6.5}, "PBEsol against r²SCAN": {"on_each_member's_sign": {"agree": 3, "disagree": 0}, "on_each_pair's_order": {"agree": 2, "disagree": 0, "too_close_to_tell": 1}, "mean_difference": 0.117, "mean_absolute_difference_as_percent_of_the_mean_size": 0.0, "mean_absolute_difference_in_changes_between_members_as_percent_of_their_mean_size": 6.5}}}, {"quantity": "shift from free SiH2I2's I bonded to Si, in eV", "methods_and_checks": ["Plane-wave PAW DFT in VASP 6.6.1, as the difference of total energies with and without a core hole, corrected on a surface for the hole's periodic images. Each functional takes the same structure, which r²SCAN+rVV10 in our DFT code relaxed, mostly from a learned potential's proposal. Each element's binding energies are tied to one measured line, so the functionals' agreement on their size shows little, and it's their changes between members that test them. The runs have a frozen core, and on our test molecules r²SCAN's 2p shifts of Al, Si, P and S were on average 6 to 7% larger than all-electron PySCF's, by up to 0.6 eV, and some metals' were off by as large a share or more. A small shift whose initial- and final-state parts nearly cancel can be off by a larger one. A member with unlike atoms of an element gives the sort that its note names. Unless the quantity names an element, that atom can be of another element from one member to the next, as the one that binds comes first. Outside metals each face has its own zero, its vacuum level, so a change of binding energy between faces includes that of their potentials, and spectra wouldn't show it as it stands. Members can differ in their site and coverage, and their own records have the known errors."], "members": [{"member": "Mo(110), with half a layer of O in threefold hollows (2×1)", "note": "3d5/2 of I, bonded to 3 Mo of the surface; counted from free SiH2I2's I bonded to Si; its sort is unchecked against measurements", "r²SCAN": -1.97, "RPBE": -2.02, "PBEsol": -1.81}, {"member": "Ru(0001), with a quarter layer of O in hcp hollows (2×2)", "note": "3d5/2 of I, bonded to 3 Ru of the surface; counted from free SiH2I2's I bonded to Si; its sort is unchecked against measurements", "r²SCAN": -1.76, "RPBE": -1.81, "PBEsol": -1.56}, {"member": "Ir(111), with a quarter layer of O in fcc hollows (2×2)", "note": "3d5/2 of I, bonded to 3 Ir of the surface; counted from free SiH2I2's I bonded to Si; its sort is unchecked against measurements", "r²SCAN": -1.57, "RPBE": -1.66, "PBEsol": -1.43}], "agreement": {"margin": 0.1, "all methods": {"on_each_member's_sign": {"agree": 3, "disagree": 0}, "on_each_pair's_order": {"agree": 3, "disagree": 0}}, "RPBE against r²SCAN": {"on_each_member's_sign": {"agree": 3, "disagree": 0}, "on_each_pair's_order": {"agree": 3, "disagree": 0}, "mean_difference": -0.0633, "mean_absolute_difference_as_percent_of_the_mean_size": 3.6, "mean_absolute_difference_in_changes_between_members_as_percent_of_their_mean_size": 10.0}, "PBEsol against r²SCAN": {"on_each_member's_sign": {"agree": 3, "disagree": 0}, "on_each_pair's_order": {"agree": 3, "disagree": 0}, "mean_difference": 0.167, "mean_absolute_difference_as_percent_of_the_mean_size": 9.4, "mean_absolute_difference_in_changes_between_members_as_percent_of_their_mean_size": 15.0}}}, {"quantity": "shift from the substrate's own line, of a surface atom that the species has changed, in eV", "methods_and_checks": ["Plane-wave PAW DFT in VASP 6.6.1, as the difference of total energies with and without a core hole, corrected on a surface for the hole's periodic images. Each functional takes the same structure, which r²SCAN+rVV10 in our DFT code relaxed, mostly from a learned potential's proposal. Each element's binding energies are tied to one measured line, so the functionals' agreement on their size shows little, and it's their changes between members that test them. The runs have a frozen core, and on our test molecules r²SCAN's 2p shifts of Al, Si, P and S were on average 6 to 7% larger than all-electron PySCF's, by up to 0.6 eV, and some metals' were off by as large a share or more. A small shift whose initial- and final-state parts nearly cancel can be off by a larger one. A member with unlike atoms of an element gives the sort that its note names. Unless the quantity names an element, that atom can be of another element from one member to the next, as the one that binds comes first. Outside metals each face has its own zero, its vacuum level, so a change of binding energy between faces includes that of their potentials, and spectra wouldn't show it as it stands. Members can differ in their site and coverage, and their own records have the known errors."], "members": [{"member": "Mo(110), with half a layer of O in threefold hollows (2×1)", "note": "3d5/2 of surface Mo bonded to O and 10 Mo, and to I of the species; its sort is unchecked against measurements", "r²SCAN": 0.19, "RPBE": 0.14, "PBEsol": 0.14}, {"member": "Ru(0001), with a quarter layer of O in hcp hollows (2×2)", "note": "3d5/2 of surface Ru bonded to H and 9 Ru, and to Si of the species; its sort is unchecked against measurements", "r²SCAN": -0.28, "RPBE": -0.27, "PBEsol": -0.29}, {"member": "Ir(111), with a quarter layer of O in fcc hollows (2×2)", "note": "4f7/2 of surface Ir bonded to 9 Ir, and to Si of the species; its sort is unchecked against measurements", "r²SCAN": -0.15, "RPBE": -0.16, "PBEsol": -0.18}], "agreement": {"margin": 0.1, "all methods": {"on_each_member's_sign": {"agree": 3, "disagree": 0}, "on_each_pair's_order": {"agree": 3, "disagree": 0}}, "RPBE against r²SCAN": {"on_each_member's_sign": {"agree": 3, "disagree": 0}, "on_each_pair's_order": {"agree": 3, "disagree": 0}, "mean_difference": -0.0167, "mean_absolute_difference_as_percent_of_the_mean_size": 11.3, "mean_absolute_difference_in_changes_between_members_as_percent_of_their_mean_size": 12.8}, "PBEsol against r²SCAN": {"on_each_member's_sign": {"agree": 3, "disagree": 0}, "on_each_pair's_order": {"agree": 3, "disagree": 0}, "mean_difference": -0.03, "mean_absolute_difference_as_percent_of_the_mean_size": 14.5, "mean_absolute_difference_in_changes_between_members_as_percent_of_their_mean_size": 8.5}}}]}